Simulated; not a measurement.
{"formula": "YHf2Rh2", "space_group": "I4/mmm", "property": "optical response and colour of a metal", "method": {"name": "r²SCAN", "program": "dft", "known_error": "In our tests on 21 metals, its reflectance near 633 nm missed the measured one by 4 percentage points in the median, but by 19 to 28 in copper, TiN and AuAl₂, and in an earlier test by 38 in VN."}, "notes": ["The spectrum is that of independent particles, without local fields or spin–orbit coupling. The free electrons' damping isn't calculated, but taken as 0.1 eV. The transitions between bands are smeared by 0.1 eV, and their lifetimes, which would smooth peaks and dips, are left out.", "A reflectance is a flat surface's at normal incidence, and the colour is that of its mirror reflection in daylight. They and ε are means over polarisations. The film is free-standing and has that mean ε, and the sunlight is AM1.5G. The sphere is far smaller than the wavelength, and a value for a range is a mean over photon energy.", "The lowest plasmon is taken as the first energy at which ε₁ rises through zero with an ε₂ under 2, or under 5 if that zero is sharp. The strongest peak of energy loss can lie far higher. Over 8 eV ε₁ often grazes zero, so the plasmon can be many eV wide, and another zero could have counted. Its energy hasn't been tested against measurement."], "values": {"unscreened_plasma_energy_of_free_electrons_eV": 3.26, "least_unscreened_plasma_energy_over_polarisations_eV": 3.18, "polarisation_of_plasmon_and_onset": "none, as they are those of the mean ε", "lowest_plasmon_eV": 12.95, "interband_onset_eV": null, "reflectance_percent": {"450 nm": 43, "550 nm": 49, "633 nm": 52, "650 nm": 51}, "permittivity_at_633_nm": {"ε1": 1.2, "ε2": 19}, "interband_ε2": {"0.5 eV": 58, "0.75 eV": 33, "1 eV": 22, "1.25 eV": 23, "1.5 eV": 23, "2 eV": 19, "3 eV": 14, "5 eV": 10}, "colour_CIELAB": {"L*": 76, "a*": 0, "b*": 6, "C*": 6}, "sunlight_absorbed_by_an_opaque_piece_percent": 47, "daylight_through_a_10_nm_film_percent": 29, "width_of_hyperbolic_range_eV": 0.0, "absorption_of_a_small_sphere_in_water_um2_per_um3": {"400 to 700 nm": 15, "700 to 1350 nm": 5.9}, "mean_interband_ε2_from_800_to_2500_nm": 29}, "structure": {"cell": {"a": 4.45, "c": 10.823}, "sites": [["Y", "2a", 0, 0, 0], ["Hf", "4d", 0, 0.5, 0.25], ["Rh", "4e", 0, 0, 0.3823]], "relaxed_in": "r²SCAN", "starting_structure": "a calculated one from the Alexandria database"}, "ground_state": {"method": "r²SCAN", "program": "dft", "energy_above_hull_meV_per_atom": 84, "magnetic_order": "none"}, "notes_on_the_results": {"notes": ["The free electrons' plasma energy is 3.26 eV (3.2 across c and 3.4 along c). The mean ε₁ first rises through zero at 1.05 eV, but with an ε₂ of 22 that is too damped to count as a plasmon. The lowest zero that is sharp, or has little loss, is the plasmon at 12.95 eV.", "The mean ε₂ of the transitions between bands is already over 1 at 0.3 eV, the lowest energy that is looked at, so no onset is given. A clear window, in which it stays under 1 just above the plasmon, is looked for only where the plasmon lies under 5 eV.", "At 633 nm, by axis, ε is 3.0 + 17i across c and −2.3 + 24i along c. Depending on the polarisation, it reflects 48% across c and 59% along c, a contrast of 11 points.", "The absorption of a small sphere of it in water has no strong, clear peak between 0.5 and 5 eV, but rises to 49 μm² per μm³ by 5 eV. The sphere's plasmon needs ε₁ near −3.5 and a small ε₂.", "From 1.32 eV to 2.86 eV, ε₁ is negative for one polarisation and positive for another, and that is the widest of several such stretches. But to count as hyperbolic it has to be larger in size than ε₂ in both, and no such range is 0.05 eV wide. Within that stretch it comes nearest at 2.50 eV, where ε is 4.4 + 13i across c and −4.2 + 12i along c."]}, "run_times": {"this_property": ["r²SCAN single point with independent-particle optics (5 atoms, 576 k-points, 105 bands, k·p interpolation between the k-points): 55 s on 4 vCPUs (Intel Xeon)."]}}